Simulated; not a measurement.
{"what": "Decomposition of MoOF2 in the gas", "formula": "MoOF2", "about": "The first step by which one uncharged molecule falls into two, in the gas, which competes with atomic layer deposition. Routes of several steps, chains of radicals, reactions between molecules and those on surfaces weren't searched, and any of them can be far faster. The molecule is a precursor, a co-reactant or a possible by-product of a cycle that deposits a conductor, and may never have been made. Formulas show which atoms are joined, and no multiple bonds.", "method": {"program": "The DFT code, in Gaussian basis sets, with all electrons and scalar relativity (X2C), but for the values that are marked as in plane waves.", "search": "The learned potential OrbMol-v2 searched each species' shapes, conformers and spins. It also ranked the breaking of every bond outside a ring, and the usual eliminations, in which an atom or group moves through a ring of up to six to another that then leaves. It sought the saddles of up to six with low products. DFT followed the loss of each ligand from a metal, and what the potential found likeliest of the rest. Retro-ene steps, those that break two bonds of a ring, and most within one alkyl group weren't searched.", "structures": "The lowest few forms of each low spin, and the saddles, were relaxed in PBE0-D3(BJ), which also gave the harmonic vibrations. That used x2c-TZVPPall on C and H, and the energies' basis on other atoms.", "energies": "Single points on those structures, each with a search for lower electronic states, in x2c-TZVPPall (quadruple zeta from K on) with added diffuse functions, and with no counterpoise correction. Open shells are unrestricted, and so is a singlet where that lowers it. Each species has the spin that is lowest in ωB97M-V, which is the main method, and a saddle has the molecule's. ωB97M(2) is a double hybrid, which can fail badly for a partly filled d shell.", "CCSD(T)": "On restricted Hartree–Fock orbitals, in x2c-TZVPPall, plus MP2's change on going to x2c-QZVPPall with added diffuse functions. Hf to Hg instead have cc-pwCVTZ-PP and cc-pwCVQZ-PP, with core potentials. The valence is correlated, with any shells just under it. It isn't extrapolated to a complete basis.", "plane_waves": "Four functionals that are used on metals' surfaces are shown for comparison, and enter no rate. They are PAW single points on the same structures and spins, with 10 Å or more between periodic images, and cutoffs centred on 510 or 570 eV. RPBE has no dispersion, and optB88-vdW is close kin to rev-vdW-DF2, so their agreement shows little.", "thermal_terms": "An ideal gas of rigid rotors with unscaled harmonic vibrations, in one conformer. The entropy of modes under about 100 cm⁻¹ is damped by Grimme's formula. All the methods share these terms, and the spin–orbit shift.", "charges_and_bond_orders": "Intrinsic charges come from the DFT code's own form of intrinsic atomic orbitals, and bond orders are Wiberg–Mayer indices in similar orbitals.", "rates": "A channel with a saddle has transition-state theory's rate, with no tunnelling. One without is a rough ceiling, as no path was calculated: the equilibrium constant, times the rate at which its products would rejoin at every collision of hard spheres 5 Å across. That ceiling and kT/h cap every channel. A barrier to rejoining, a change of spin or the need to line up can make the real rate lower by powers of ten. Each is then slowed to 100 Pa of N2 by Lindemann and Hinshelwood's formula, with strong collisions and harmonic states. They're forward rates alone, and an error of 10 kJ/mol changes one 8-fold at 300 °C. The shared entropies' error can be tenfold too, and isn't in the spread."}, "check_against_measurements": "On 30 measured transition metals' bond enthalpies (nearly all to F, Cl or methyl, and none of them to Zr or Hf), ωB97M-V is off by a mean of 18 kJ/mol (4.8%), and passes the marks that were set beforehand. Against 5 measured rates of silanes' and aluminium alkyls' eliminations at high pressure, the rates were off by a mean factor of 18.1 in ωB97M-V, 19.8 in PBE0-D3(BJ) and 86.0 in r²SCAN-D4. As free-energy barriers, in ωB97M-V, 8 differences between them of over 0.2 eV (0.68 on average) were 29% off, and 100% had the right sign. So ωB97M-V missed our pass mark (tenfold, with differences under 50% off and 85% right in sign). No transition metal's rate was checked, nor the slowing at low pressure.", "searched": {"starts_of_the_molecule": 42, "channels_ranked_by_the_learned_potential": 3, "saddles_sought": 0, "saddles_that_it_found": 0}, "channels": [{"reaction": "MoOF2 → MoOF + F", "how": "a ligand leaves the metal", "products_less_the_molecule": {"enthalpy_at_298_K_kJ_per_mol": {"ωB97M-V": 541.7, "PBE0-D3(BJ)": 528.4, "r²SCAN-D4": 544.6, "ωB97M(2)": 535.4, "CCSD(T)": 528.6}, "agreement": "They agree on its sign, and span 16 kJ/mol, or 3% of ωB97M-V's.", "the_same_in_plane_waves": {"rev-vdW-DF2": 575.0, "r²SCAN+rVV10": 547.9, "optB88-vdW": 568.8, "RPBE": 537.6}, "spin–orbit_shift_within_those_kJ_per_mol (self-consistent two-component PBE0's)": -1.7, "PBE0-D3(BJ)_entropy_at_298_K_and_1_bar_J_per_mol_K": 133}, "ceiling_on_the_forward_rate_at_300_°C": {"log10_per_s_in_100_Pa_of_N2": {"ωB97M-V": -35.3, "PBE0-D3(BJ)": -34.2, "r²SCAN-D4": -35.6, "ωB97M(2)": -34.8, "CCSD(T)": -34.2}, "in_ωB97M-V": {"at_high_pressure": {"log10_per_s": -32.5, "Arrhenius_energy_kJ_per_mol": 540, "log10_of_the_prefactor_per_s": 16.8}, "log10_of_the_share_of_10_Pa_of_this_reactant_that_this_step_alone_would_split_at_equilibrium": -19.2}}}, {"reaction": "MoOF2 → MoF2 + O", "how": "a ligand leaves the metal", "products_less_the_molecule": {"enthalpy_at_298_K_kJ_per_mol": {"ωB97M-V": 646.6, "PBE0-D3(BJ)": 637.9, "r²SCAN-D4": 669.1, "ωB97M(2)": 678.3, "CCSD(T)": 660.2}, "agreement": "They agree on its sign, and span 40 kJ/mol, or 6% of ωB97M-V's.", "the_same_in_plane_waves": {"rev-vdW-DF2": 731.0, "r²SCAN+rVV10": 672.4, "optB88-vdW": 718.7, "RPBE": 684.6}, "spin–orbit_shift_within_those_kJ_per_mol (self-consistent two-component PBE0's)": -1.0, "PBE0-D3(BJ)_entropy_at_298_K_and_1_bar_J_per_mol_K": 138}, "ceiling_on_the_forward_rate_at_300_°C": {"log10_per_s_in_100_Pa_of_N2": {"ωB97M-V": -44.5, "PBE0-D3(BJ)": -43.7, "r²SCAN-D4": -46.4, "ωB97M(2)": -47.2, "CCSD(T)": -45.6}, "in_ωB97M-V": {"at_high_pressure": {"log10_per_s": -41.7, "Arrhenius_energy_kJ_per_mol": 645, "log10_of_the_prefactor_per_s": 17.1}, "log10_of_the_share_of_10_Pa_of_this_reactant_that_this_step_alone_would_split_at_equilibrium": -23.8}}}], "these_channels_together": {"conditions": "10 Pa of the vapour in 100 Pa of N2. In ωB97M-V at 300 °C the fastest is MoOF2 → MoOF + F, which has only a ceiling. It's for single molecules, with no oligomer counted.", "fastest_of_them_at_300_°C": "the same in every method", "log10_of_the_ceiling_on_the_forward_rate_per_s": {"100 °C": {"ωB97M-V": -61.2, "PBE0-D3(BJ)": -59.4, "r²SCAN-D4": -61.6, "ωB97M(2)": -60.3, "CCSD(T)": -59.4}, "200 °C": {"ωB97M-V": -45.5, "PBE0-D3(BJ)": -44.1, "r²SCAN-D4": -45.8, "ωB97M(2)": -44.8, "CCSD(T)": -44.1}, "300 °C": {"ωB97M-V": -35.3, "PBE0-D3(BJ)": -34.2, "r²SCAN-D4": -35.6, "ωB97M(2)": -34.8, "CCSD(T)": -34.2}, "400 °C": {"ωB97M-V": -28.2, "PBE0-D3(BJ)": -27.3, "r²SCAN-D4": -28.5, "ωB97M(2)": -27.8, "CCSD(T)": -27.3}}, "spread_across_methods_in_powers_of_ten": {"100 °C": 2.2, "200 °C": 1.7, "300 °C": 1.4, "400 °C": 1.2}, "°C_at_which_the_ceiling_on_the_forward_rate_reaches_0.01_per_s": {"ωB97M-V": "over 800", "PBE0-D3(BJ)": "over 800", "r²SCAN-D4": "over 800", "ωB97M(2)": "over 800", "CCSD(T)": "over 800"}, "°C_at_which_MoOF2 → MoOF + F_alone_would_split_1%_of_10_Pa_of_its_reactant_at_equilibrium": {"ωB97M-V": "over 800", "PBE0-D3(BJ)": "over 800", "r²SCAN-D4": "over 800", "ωB97M(2)": "over 800", "CCSD(T)": "over 800"}}, "species": [{"species": "MoOF2", "spin_in_ωB97M-V": "triplet", "spins_relaxed_in_DFT": ["singlet", "triplet"], "other_low_spins'_electronic_energies_over_it_kJ_per_mol": {"broken-symmetry singlet": {"ωB97M-V": 24.6, "PBE0-D3(BJ)": 28.0, "r²SCAN-D4": 17.6, "ωB97M(2)": 26.2}}, "in_PBE0-D3(BJ)": {"ligands": [{"ligand": "F", "count": 2, "distances_Å": {"Mo–F": [1.873]}, "summed_bond_order": 0.7, "intrinsic_charge_e": -0.54}, {"ligand": "O", "count": 1, "distances_Å": {"Mo–O": [1.648]}, "summed_bond_order": 2.07, "intrinsic_charge_e": -0.48}], "centre's_charge_e": {"intrinsic": 1.56, "Bader": 2.15}, "dipole_moment_D": 0.13, "highest_filled_level_eV": -7.6, "orbital_gap_eV": 4.3, "zero_point_energy_kJ_per_mol": 17.5, "entropy_at_298_K_J_per_mol_K": 315, "atoms_Å": "Mo 0.000 0.000 0.000; F 1.470 0.622 -0.979; F 0.161 -1.728 0.705; O -1.352 0.915 0.227"}}, {"species": "MoOF", "spin_in_ωB97M-V": "quartet", "spins_relaxed_in_DFT": ["doublet", "quartet"], "other_low_spins'_electronic_energies_over_it_kJ_per_mol": {"broken-symmetry doublet": {"ωB97M-V": 40.6, "PBE0-D3(BJ)": 52.0, "r²SCAN-D4": 46.4, "ωB97M(2)": 53.5}}, "in_PBE0-D3(BJ)": {"ligands": [{"ligand": "F", "count": 1, "distances_Å": {"Mo–F": [1.88]}, "summed_bond_order": 0.66, "intrinsic_charge_e": -0.56}, {"ligand": "O", "count": 1, "distances_Å": {"Mo–O": [1.663]}, "summed_bond_order": 2.1, "intrinsic_charge_e": -0.52}], "centre's_charge_e": {"intrinsic": 1.08, "Bader": 1.54}, "atoms_Å": "Mo 0.000 0.000 0.000; F -0.900 -1.374 0.915; O 1.419 0.269 -0.824"}}, {"species": "F", "spin_in_ωB97M-V": "doublet"}, {"species": "MoF2", "spin_in_ωB97M-V": "quintet", "spins_relaxed_in_DFT": ["singlet", "triplet", "quintet"], "other_low_spins'_electronic_energies_over_it_kJ_per_mol": {"broken-symmetry triplet": {"ωB97M-V": 63.2, "PBE0-D3(BJ)": 74.5, "r²SCAN-D4": 68.7, "ωB97M(2)": 65.4}}, "in_PBE0-D3(BJ)": {"ligands": [{"ligand": "F", "count": 2, "distances_Å": {"Mo–F": [1.871]}, "summed_bond_order": 0.79, "intrinsic_charge_e": -0.54}], "centre's_charge_e": {"intrinsic": 1.07, "Bader": 1.36}, "atoms_Å": "Mo 0.000 0.000 0.000; F 0.681 1.119 1.335; F 0.050 -1.851 -0.268"}}, {"species": "O", "spin_in_ωB97M-V": "triplet", "other_low_spins'_electronic_energies_over_it_kJ_per_mol": {"broken-symmetry singlet": {"ωB97M-V": 85.8, "PBE0-D3(BJ)": 72.3, "r²SCAN-D4": 61.5, "ωB97M(2)": 87.5}}}], "relaxed_again_in_plane_waves": {"method": "From the same search, relaxed in rev-vdW-DF2 with the spin held, and with vibrations by finite differences. Its entropy is harmonic, at 1 bar, with softer modes raised to 50 cm⁻¹.", "species": [{"species": "MoOF2", "in_rev-vdW-DF2": {"spin": "triplet", "entropy_at_298_K_J_per_mol_K": 317, "wavenumbers_cm⁻¹_(imaginary_as_negative)": "137 163 197 639 650 1016"}, "other_low_spins'_electronic_energies_over_it_kJ_per_mol": {"singlet": {"rev-vdW-DF2": 21.6, "r²SCAN+rVV10": 20.7, "optB88-vdW": 21.5, "RPBE": 27.5}}, "the_singlet_was_relaxed_as_a_closed_shell_and_its_energy_has_opposed_spins_in": ["rev-vdW-DF2", "r²SCAN+rVV10", "optB88-vdW", "RPBE"]}]}, "run_times": ["search over shapes, conformers and spins, with the learned potential OrbMol-v2, 3 runs (3 to 4 atoms): 11 to 23 s each on 4 vCPUs (AMD EPYC).", "rev-vdW-DF2 relaxations and vibrations in plane waves, in the DFT code (4 atoms): 1,451 s on 8 vCPUs (AMD EPYC).", "single points in four functionals in plane waves, in the DFT code, 8 runs (1 to 4 atoms): 52 to 199 s each on 8 vCPUs (AMD EPYC, Intel Xeon).", "PBE0-D3(BJ) relaxations and vibrations, in the DFT code, 5 runs (1 to 4 atoms): 5 to 1,086 s each on 4 vCPUs (AMD EPYC).", "single points in four functionals, with PBE0's charges and bond orders, in the DFT code, 9 runs (1 to 4 atoms): 4 to 145 s each on 4 vCPUs (AMD EPYC).", "survey of the ways to fall apart, with the learned potential OrbMol-v2 (4 atoms): 21 s on 4 vCPUs (AMD EPYC).", "PBE0 single points without and with spin–orbit coupling, in the DFT code, 5 runs (1 to 4 atoms): 4 to 40 s each on 4 vCPUs (AMD EPYC).", "CCSD(T) in a triple-zeta basis, and MP2 in a quadruple-zeta one, in the DFT code (4 atoms): 49 s on 8 vCPUs (AMD EPYC).", "CCSD(T) in a triple-zeta basis, and MP2 in a quadruple-zeta one, in the DFT code, 4 runs (1 to 3 atoms): 3 to 52 s each on 4 vCPUs (AMD EPYC)."]}